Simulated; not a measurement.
{"formula": "K2CeNpTe4", "space_group": "P2/m", "property": "orbital make-up of the electronic states", "method": {"name": "r²SCAN+rVV10, with Löwdin's projections of the states", "program": "our DFT code", "known_error": "In our tests on 61 crystals, our DFT code and VASP agreed within 0.05 eV on a centre and 1 point on a share nine times in ten, but another choice of orbitals often changes a share by 10 to 60% of itself, and typically moves a centre by 0.1 eV, or by 0.3 for an early metal's d and 0.7 for a metal's p."}, "notes": ["Our DFT code projects the states on free atoms' orbitals, made orthogonal by Löwdin's method, and our own script averages over energy, so counts and shares are approximate.", "The remaining notes are on the crystal's structure and ground state.", "r²SCAN leaves the 4f electron of trivalent Ce at the Fermi level, which can make an insulator a metal. A partly filled 4f shell has several states in r²SCAN, and a calculation can end in one that is up to 0.1 eV per atom above the lowest.", "A partly filled 5f shell has several states in r²SCAN, and a calculation can end in one that is up to 0.1 eV per atom above the lowest, with another gap and another ranking of the magnetic orders.", "The ground state's moments on neptunium are the spins alone, without the orbital moments that spin–orbit coupling brings. The real moments on neptunium, and their order, may be quite different, or they may vanish.", "The ground state's two gaps alone don't show whether spin–orbit coupling has inverted the bands.", "With spin–orbit coupling a gap in r²SCAN+rVV10 is usually too narrow, unless the bands are inverted, so it needn't be nearer the real one than the gap without.", "r²SCAN+rVV10 can choose the wrong magnetic order, or give one to a crystal that really has none."], "caution": "The crystal's structure or ground state is in some doubt; see the notes after the results.", "structure": {"cell": {"a": 7.99, "b": 4.622, "c": 8.508, "beta": 108.32}, "sites": [["K", "1a", 0, 0, 0], ["K", "1e", 0.5, 0.5, 0], ["Ce", "1f", 0, 0.5, 0.5], ["Np", "1g", 0.5, 0, 0.5], ["Te", "2m", 0.2418, 0, 0.7184], ["Te", "2n", 0.2639, 0.5, 0.2832]], "relaxed_in": "r²SCAN+rVV10", "starting_structure": "a calculated one from the Alexandria database"}, "values": {"filled_shells": null, "shares_of_the_band_edges_percent": null}, "ground_state": {"method": "r²SCAN+rVV10", "program": "our DFT code", "energy_above_hull_meV_per_atom": 0, "magnetic_order": "antiferromagnetic"}, "notes_on_the_results": {"notes": ["A run for this analysis departs from the ground state's: the gap between the same k-points is 0.50 eV in place of 1.04. So one of the two isn't converged, or they are in different states. For that reason its figures, which follow, don't count as the crystal's values. Filled states per atom, of the shells that this analysis covers, with their centre, and in brackets their mean energies around the 10% and the 90% mark: K 3p, 6.0 electrons at −14.48 eV (−14.55 to −14.41); Ce 5d, 1.8 electrons at −3.09 eV (−9.21 to −1.91); Ce 4f, 1.2 electrons at −0.30 eV (−1.75 to 0.00); Np 6d, 1.9 electrons at −3.45 eV (−10.66 to −2.04); Np 5f, 4.2 electrons at −0.91 eV (−1.89 to −0.63); Te 5s, 1.7 electrons at −10.76 eV (−11.04 to −10.57); Te 5p, 4.7 electrons at −2.36 eV (−3.35 to −1.55). Energies are from the valence-band top, and states are counted down to −12 eV, or −17 for K 3p, Ce 5d, Np 6d, Te 5s and Te 5p. A shell may have gaps between its marks, and a little weight in a distant band can pull either one far out. The d shells of Ce and Np are wide enough to take in part of their neighbours' states, so their counts can be too high. The highest energy at which K 3p holds most of the states is −14.37 eV, and the next band begins 2.95 eV above that. In reality the 5f states of Np are much changed by spin–orbit coupling and by correlation, which are left out, so their figures are only a rough guide.", "A run for this analysis departs from the ground state's: the gap between the same k-points is 0.50 eV in place of 1.04. So one of the two isn't converged, or they are in different states. For that reason its figures, which follow, don't count as the crystal's values. States within 0.3 eV of the valence-band top: 98% Ce 4f and 1% Te 5p. The highest filled state itself is 97% Ce 4f, 1% Te 5p and 1% Ce 5d. States within 0.3 eV of the conduction-band bottom: 94% Ce 4f, 1% Te 5p, 1% Np 6d, 1% Np 5f and 1% Ce 5d. The lowest empty state itself is 96% Ce 4f, 2% Te 5p and 2% Np 6d. The analysis covers only Ce 5d, Ce 4f, Np 6d, Np 5f, Te 5s and Te 5p, so any other shell, such as the s of K, Ce and Np, counts among the other orbitals, however large its part. In reality the 5f states of Np are much changed by spin–orbit coupling and by correlation, which are left out, so their figures are only a rough guide.", "The remaining notes are on the crystal's structure and ground state.", "Beside the open 4f shell of trivalent Ce, the gap in r²SCAN+rVV10 usually opens at the 4f levels, and one of this size was typically a third of HSE06's in our tests."]}, "run_times": {"this_property": ["Our DFT code, r²SCAN+rVV10 single point with density of states, 2 runs (16 atoms, 336-point k-mesh for the density of states, spin-polarised): 21 min (36 k-points) and 39 min (80 k-points) on 16 vCPUs (Intel Xeon)."]}}